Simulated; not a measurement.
{"formula": "Th3N4", "space_group": "R-3m", "property": "relaxed structure and ground state", "method": {"name": "PBEsol", "program": "VASP 6.6.1", "in_general": "The crystal is relaxed with density functional theory in VASP, a plane-wave PAW code, using PBEsol, a GGA functional, with spin. DFT starts from a learned potential's guess (PET-MAD or PET-OMat) where that lies near the starting structure, and from the starting structure too where the guess goes far. A few collinear magnetic orders are tried wherever a moment survives, and the relaxation keeps the starting symmetry unless such an order lowers it. All this is at 0 K, for perfectly ordered crystals, without zero-point energy, spin–orbit coupling, a Hubbard U or long-range dispersion forces. VASP gives the energies, forces and stresses, and our own optimiser moves the atoms and the cell, with the stress corrected for the finite cutoff."}, "notes": ["Thorium has no stable isotope, so this crystal is radioactive."], "structure": {"cell": {"a": 3.856, "c": 26.953}, "sites": [["Th", "3a", 0, 0, 0], ["Th", "6c", 0, 0, 0.2223], ["N", "6c", 0, 0, 0.1324], ["N", "6c", 0, 0, 0.3771]], "relaxed_in": "PBEsol", "starting_structure": "a measured one from the Crystallography Open Database", "before_relaxation": {"space_group": "R-3m", "cell": {"a": 3.875, "c": 27.39}, "sites": [["Th", "3a", 0, 0, 0], ["Th", "6c", 0, 0, 0.2221], ["N", "6c", 0, 0, 0.132], ["N", "6c", 0, 0, 0.3766]]}}, "values": {"volume_Å3_per_atom": 16.53, "density_g_per_cm3": 10.79, "formation_energy_eV_per_atom": -1.692, "band_gap_eV": 1.31, "least_direct_gap_eV": 1.79, "magnetic_order": "none"}, "measured": ["Measured at an unlisted temperature: a = 3.875 Å and c = 27.390 Å (Bowman and Arnold, Acta Crystallographica B 27, 243, 1971; COD 2107066). The relaxed volume is 2.6% smaller. In the measured cell, the relaxed fractional coordinates put every atom within 0.02 Å of its measured place."], "notes_on_the_results": {"notes": ["Relaxed Th₃N₄: space group R-3m, 7 atoms in the primitive cell, 16.53 Å³ per atom, 10.79 g/cm³", "Neighbours: Th1 has 6 N at 2.52 Å and 12 Th (6 at 3.73 and 6 at 3.86 Å) [ThN₆ octahedron, angles 80 to 100°]. Th2 has 7 N (3 at 2.30, 1 at 2.42 and 3 at 2.87 Å) and 12 Th (3 at 3.73, 3 at 3.74 and 6 at 3.86 Å). N1 has 4 Th (3 at 2.30 and 1 at 2.42 Å). N2 has 6 Th (3 at 2.52 and 3 at 2.87 Å).", "Formation energy: −1.692 eV per atom, from fcc Th (space group Fm-3m) and N₂ molecules.", "Magnetism: no moments survive from a start with parallel spins.", "Band gap (PBEsol): 1.31 eV, indirect, from a point near k = (0.32, 0.34, 1) to the zone-boundary point k = (0, 0.5, 1). The least direct gap is 1.79 eV, at a point near k = (0.27, 0.36, 1). Here k is in the reciprocal axes of the conventional cell."]}, "run_times": {"this_calculation": ["VASP, PBEsol single point, 2 runs (7 atoms): 25 s (242 k-points) and 42 s (49 k-points, spin-polarised, light settings) on 16 vCPUs.", "The learned potential PET-OMat, finite-difference Hessian to precondition DFT's relaxation (7 atoms): 6 s on 4 vCPUs (Intel Xeon).", "VASP, PBEsol relaxation (7 atoms, 49 k-points, 4 steps): 52 s on 16 vCPUs (AMD EPYC).", "VASP, PBEsol single point with band energies (7 atoms, 100 k-points, bands at 112 k-points): 46 s on 16 vCPUs (AMD EPYC).", "Together these used 44 vCPU-minutes."]}}